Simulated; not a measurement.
{"formula": "Ba2ZnS3", "space_group": "Pnma", "property": "Bader charges", "method": {"name": "r²SCAN+rVV10, with Bader's analysis of the density", "program": "our DFT code", "known_error": "In our tests on over 100 crystals, our DFT code's and VASP's mean charges of an element differed by 0.01 e in the median, and by about 0.3 e at most, in perchlorates, where our DFT code's match a calculation with all the electrons."}, "notes": ["Sites are numbered by element in the order of the structure's list, and are given only where an element's atoms differ by 0.05 e or more.", "A Bader charge is not an oxidation state: in a salt it's usually smaller, and in an alloy it also counts how the atoms share the space.", "Our own script averages the atoms' charges, and gives any maximum of the density on a bond between two like atoms of a non-metal or metalloid to those atoms.", "The remaining notes are on the crystal's structure and ground state.", "The gap in r²SCAN+rVV10 is typically 20 to 30% too narrow, by our tests."], "values": {"mean_charges_e": {"Ba": 1.47, "Zn": 0.87, "S": -1.27}, "charges_of_unlike_sites_e": {"S1": -1.3, "S2": -1.29, "S3": -1.22}, "mean_basin_volumes_Å3": {"Ba": 26.3, "Zn": 13.3, "S": 30.7}}, "structure": {"cell": {"a": 8.78, "b": 4.242, "c": 16.987}, "sites": [["Ba", "4c", 0.0808, 0.25, 0.2124], ["Ba", "4c", 0.2481, 0.25, 0.9553], ["Zn", "4c", 0.1358, 0.25, 0.6348], ["S", "4c", 0.1813, 0.25, 0.771], ["S", "4c", 0.3714, 0.25, 0.5714], ["S", "4c", 0.491, 0.25, 0.102]], "relaxed_in": "r²SCAN+rVV10", "starting_structure": "a calculated one from the Materials Project"}, "ground_state": {"method": "r²SCAN+rVV10", "program": "our DFT code", "energy_above_hull_meV_per_atom": 0, "magnetic_order": "none"}, "run_times": {"this_property": ["Our DFT code, r²SCAN+rVV10 single point with Bader charges (24 atoms, 72 k-points): 21 s on 16 vCPUs (AMD EPYC)."]}}